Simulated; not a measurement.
{"formula": "W4Cr3", "space_group": "I4/mmm", "property": "orbital make-up of the electronic states", "method": {"name": "r²SCAN, with Löwdin's projections of the states", "program": "our DFT code", "known_error": "In our tests on 61 crystals, our DFT code and VASP agreed within 0.05 eV on a centre and 1 point on a share nine times in ten, but another choice of orbitals often changes a share by 10 to 60% of itself, and typically moves a centre by 0.1 eV, or by 0.3 for an early metal's d and 0.7 for a metal's p."}, "notes": ["Our DFT code projects the states on free atoms' orbitals, made orthogonal by Löwdin's method, and our own script averages over energy, so counts and shares are approximate.", "A shell's centre is the mean energy of the middle 80% of its filled states, over all its element's atoms, and its marks are the means around their 10% and 90% points. Its count includes its share of the bonds, so a formally empty shell has one too.", "Energies are from the Fermi level, and states are counted down to −17 eV. A shell may have gaps between its marks, so its centre is a mean and needn't be a level. Weight in a distant band can pull a mark far out, and the centre too.", "Densities of states are of both spins, and are converged to about 5%, except beside narrow peaks and in dips. Those at the Fermi level are averaged over about 0.1 eV, so beside a steep edge they take in its tail.", "The rest of the states lies in shells that aren't named, such as most elements' outer s, or in no orbital, as between the atoms. Most metals' empty p shells aren't projected on, so their neighbours' counts and shares take in part of that weight.", "These states are calculated without spin–orbit coupling, which would split W 5d.", "The remaining notes are on the crystal's structure and ground state.", "r²SCAN puts the magnetic metals Cr, Fe and Co too low in energy beside many of their compounds, so one that has been made can seem unstable, most of all where that element is among its competing phases.", "r²SCAN can give a metal moments that are too large, or that the real one lacks, and can choose the wrong order."], "structure": {"cell": {"a": 3.067, "c": 21.365}, "sites": [["W", "4e", 0, 0, 0.1453], ["W", "4e", 0, 0, 0.4297], ["Cr", "2a", 0, 0, 0], ["Cr", "4e", 0, 0, 0.2847]], "relaxed_in": "r²SCAN", "starting_structure": "a calculated one from the Alexandria database"}, "values": {"filled_shells": {"W 5d": {"electrons_per_atom": 4.9, "centre_eV": -3.0, "lower_mark_eV": -5.1, "upper_mark_eV": -1.0}, "Cr 3d": {"electrons_per_atom": 5.1, "centre_eV": -2.34, "lower_mark_eV": -4.3, "upper_mark_eV": -1.0}}, "states_at_the_fermi_level_per_eV_per_atom": 0.36, "mean_states_per_eV_per_atom_in_ranges_from_the_fermi_level": {"−1.5 to 0 eV": 0.75, "−0.3 to 0 eV": 0.52, "0 to 0.3 eV": 0.28, "0 to 1.5 eV": 1.04}, "shares_at_the_fermi_level_percent": {"W 5d": 51, "Cr 3d": 34, "the rest": 15}, "states_at_the_fermi_level_per_eV_per_atom_of_its_element": {"W 5d": 0.32, "Cr 3d": 0.29}}, "ground_state": {"method": "r²SCAN", "program": "our DFT code", "energy_above_hull_meV_per_atom": 172, "magnetic_order": "antiferromagnetic"}, "notes_on_the_results": {"notes": ["Within 1.5 eV of the Fermi level the density of states, per eV and atom and averaged over about 0.1 eV, is highest (1.65) at +1.30 eV. Within 1.5 eV of the Fermi level it is lowest (0.28) at +0.10 eV."]}, "run_times": {"this_property": ["Our DFT code, r²SCAN single point with density of states (14 atoms, 432 k-points, 1,323-point k-mesh for the density of states, spin-polarised): 57 s on 16 vCPUs (Intel Xeon)."]}}